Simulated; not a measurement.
{"title": "SiF₄(g) → SiF₃* + F*, at the two atoms of one dimer (bare Ge and bare Ge) on otherwise H-covered Ge(001)-2×1", "sort": "dissociative adsorption", "process": "epitaxy on Ge from the vapour, or its doping, pretreatment or contamination", "equation": "SiF₄(g) → SiF₃* + F*", "surface": "H-covered Ge(001)-2×1: rows of dimers, eight to a cell. Each dangling bond bears H, except at the reacting site. The site is the two atoms of one dimer (Ge and Ge), which are bare. What it costs to uncover a site isn't counted. In the equation, * marks a group on the surface.", "molecules": ["silicon tetrafluoride"], "series": [{"series": "dissociative adsorption, as the reaction changes (crystal: Ge; face: (001)-2×1; cover of the other sites: H; at the two atoms of one dimer (bare Ge and bare Ge))", "what_changes": "the reaction", "here": "SiF₄(g) → SiF₃* + F*"}, {"series": "dissociative adsorption, as the crystal changes (reaction: SiF₄(g) → SiF₃* + F*; face: (001)-2×1; cover of the other sites: H; site: the two atoms of one dimer)", "what_changes": "the crystal", "here": "Ge, at the two atoms of one dimer (bare Ge and bare Ge)"}, {"series": "dissociative adsorption, as the face changes (reaction: SiF₄(g) → SiF₃* + F*; crystal: Ge; cover of the other sites: H)", "what_changes": "the face", "here": "(001)-2×1, at the two atoms of one dimer (bare Ge and bare Ge)"}], "method": {"slab": "The slab has 7 atomic layers, and was built at the bulk's r²SCAN+rVV10 lattice constants. Its lowest two layers are held, as is the underside's ending of H. The top's reconstruction and cover were chosen, and weren't tested against others. For this record DFT relaxed all but the 64 held atoms of the slab's 158 (Ge₁₁₂H₄₆), in a periodic cell of 16.00 by 16.00 Å at 90° (2.56 nm²) that is 27.5 Å high.", "dft": "Plane-wave PAW DFT in our DFT code, with a cutoff of 570 eV (around which the plane waves fade out), the single k-point (0.25, 0.25), Gaussian smearing of 0.02 eV and a dipole correction. Each gas is one molecule in a box, at the same cutoff. Structures were converged on r²SCAN+rVV10's own forces, to 0.03 eV/Å unless a doubt says otherwise, by our optimiser, in which a learned potential only chooses the next point. Each energy is then a single point with a search for lower electronic states, magnetic ones included. The values in HSE06-D3(BJ), rev-vdW-DF2 and RPBE are such single points on r²SCAN+rVV10's structures, and not those methods' own minima or saddles. RPBE has no dispersion term, so can put a state that dispersion binds, as it does a large adsorbed molecule, far too high.", "search": "Paths were searched with the potential PET-MAD (PET-MAD-S 1.6, learned from r²SCAN without spin), with D3(BJ) added. From 2 choices of reacting atoms it relaxed 112 poses with the bonds half made, tried to climb from 16 of them to saddles, and drove the bonds from 10 other starts, and found 10 paths, repeats included. One of the lowest paths was then tried in DFT. Each saddle has a negative curvature in DFT, and was followed down on both sides. A lower path, or another reaction altogether, may exist. Any barrier between the gas and the path's start wasn't searched for in DFT.", "clusters": "A value “on a cluster” is the slab's in HSE06-D3(BJ), plus the named method's less HSE06-D3(BJ)'s on H12F4Ge9Si, which is cut from each structure around the reacting atoms, with H on its 12 cut bonds. A gas is its own cluster. Those runs are our DFT code's, all-electron and scalar-relativistic, with the functionals in x2c-TZVPPall with added diffuse functions, and with no counterpoise correction. Whatever the cluster leaves out, such as most of a molecule's binding by dispersion, stays the hybrid's. As a test of the cut, the change from r²SCAN+rVV10 to HSE06-D3(BJ) in the barrier differs by 0.02 eV between cluster and slab, or 2% of that value.", "zero_point_terms": "They are harmonic, from the vibrations of 11 atoms at and around the reacting bonds, with all the others held. Each is for r²SCAN+rVV10's own states, and needn't suit a method whose value is between others.", "warnings": "The optimiser's points go through the program's interface for dynamics, which can warn of a trajectory's energy whenever the search jumps to an unrelated structure. A real change of electronic state at a given structure shows against its single point, and is then listed as a doubt."}, "known_errors": ["This sort of step missed our check against measurements. Against 3 measured activation energies of hydrides' and HCl's sticking on Si(001) and Ge(001), with zero-point terms added and the lowest of our mechanisms for each, r²SCAN+rVV10 was off by 0.33 eV on average (98% of their mean size), and too low in each. On the same structures the error was 0.26 eV (77%) in HSE06-D3(BJ), 0.21 eV (62%) in rev-vdW-DF2, 0.19 eV (57%) in RPBE. An apparent activation energy of sticking is only a rough measure of the saddle's energy from the gas.", "In 94 random steps of this kind, a second search with two to four times the tries found a path more than 0.1 eV lower, or one with no barrier, in 6, where barriers averaged 1.0 eV. Six slower ones hadn't ended, and neither search can find a mechanism that wasn't among its routes.", "On our structures, mostly of non-metals, VASP's single points repeated 133 of r²SCAN+rVV10's barriers to 0.008 eV on average (1% of their mean size), and 159 reaction energies to 0.012 eV (1%). A finer k-mesh moved such values by under 0.01 eV on average (under 1%), and by 0.17 eV at most.", "Energies are electronic ones, extrapolated to no smearing, with no zero-point, thermal or entropy terms and no spin–orbit coupling. They hold for this slab and coverage, and the slab's size wasn't varied for this case."], "reacting_bonds": {"site_and_mechanism": "SiF₃ goes to a surface Ge atom and F to the other", "bonds_to_form": ["Si159–Ge12", "F160–Ge11"], "bonds_to_break": ["Si159–F160"]}, "outcome": "One saddle was found on the path.", "values": [{"quantity": "barrier", "definition": "The energy of the saddle less that of the adsorbed complex. The path itself starts 0.06 eV above the latter, and no barrier between those two was calculated.", "eV": {"r²SCAN+rVV10": 0.64, "HSE06-D3(BJ)": 0.69, "rev-vdW-DF2": 0.72, "RPBE": 0.71, "ωB97M-V on a cluster": 0.64}, "agreement": "The slab's 3 methods with dispersion span 0.08 eV, or 12% of r²SCAN+rVV10's value.", "zero_point_term_to_add_eV": {"r²SCAN+rVV10": -0.02}}, {"quantity": "saddle's energy from the gas", "definition": "The energy of the saddle less that of the reactants apart. It's negative where the saddle lies below the gas's level.", "eV": {"r²SCAN+rVV10": 0.34, "HSE06-D3(BJ)": 0.38, "rev-vdW-DF2": 0.51, "RPBE": 0.95, "ωB97M-V on a cluster": 0.33}, "agreement": "The slab's 3 methods with dispersion agree on the sign, and span 0.17 eV, or 50% of r²SCAN+rVV10's value. RPBE, without dispersion, has the same sign as r²SCAN+rVV10.", "zero_point_term_to_add_eV": {"r²SCAN+rVV10": -0.01}}, {"quantity": "reverse barrier", "definition": "The energy of the saddle less that of the path's end.", "eV": {"r²SCAN+rVV10": 0.99, "HSE06-D3(BJ)": 1.09, "rev-vdW-DF2": 0.89, "RPBE": 1.04, "ωB97M-V on a cluster": 1.05}, "agreement": "The slab's 3 methods with dispersion span 0.20 eV, or 20% of r²SCAN+rVV10's value.", "zero_point_term_to_add_eV": {"r²SCAN+rVV10": -0.01}}, {"quantity": "largest rise", "definition": "Each method's own largest rise from one state to a later one, between the reactants and the products, among the states that it calculated. In r²SCAN+rVV10 it's from the adsorbed complex to the saddle.", "eV": {"r²SCAN+rVV10": 0.64, "HSE06-D3(BJ)": 0.69, "rev-vdW-DF2": 0.72, "RPBE": 0.95, "ωB97M-V on a cluster": 0.64}, "agreement": "The slab's 3 methods with dispersion span 0.08 eV, or 12% of r²SCAN+rVV10's value.", "zero_point_term_to_add_eV": {"r²SCAN+rVV10": -0.02}}, {"quantity": "adsorption energy", "definition": "The energy of the adsorbed complex less that of the reactants apart. It's negative where the gas binds, before it reacts. Only places near the reacting sites were searched.", "eV": {"r²SCAN+rVV10": -0.3, "HSE06-D3(BJ)": -0.31, "rev-vdW-DF2": -0.22, "RPBE": 0.24, "ωB97M-V on a cluster": -0.3}, "agreement": "The slab's 3 methods with dispersion agree on the sign, and span 0.09 eV, or 30% of r²SCAN+rVV10's value. RPBE, without dispersion, has the opposite sign to r²SCAN+rVV10.", "zero_point_term_to_add_eV": {"r²SCAN+rVV10": 0.01}}, {"quantity": "reaction energy", "definition": "The energy of the path's end less that of the reactants apart. It's negative where the step releases energy. The product is the minimum in which this path ends, and may not be the lowest.", "eV": {"r²SCAN+rVV10": -0.64, "HSE06-D3(BJ)": -0.72, "rev-vdW-DF2": -0.38, "RPBE": -0.09, "ωB97M-V on a cluster": -0.71}, "agreement": "The slab's 3 methods with dispersion agree on the sign, and span 0.34 eV, or 53% of r²SCAN+rVV10's value. RPBE, without dispersion, has the same sign as r²SCAN+rVV10.", "zero_point_term_to_add_eV": {"r²SCAN+rVV10": 0.0}}], "rate_constants": {"about": "log₁₀ of rates in s⁻¹ over one saddle at one site, by harmonic transition-state theory. Each takes its method's energies, and r²SCAN+rVV10's quantum vibrations of the atoms that the zero-point terms cover, with those under 50 cm⁻¹ raised to that. The spread is that of the methods with dispersion. It isn't the whole error, since tunnelling, other paths, anharmonic motion and the other atoms' entropy are left out. None is given where a barrier is too low for the theory, or from a molecule that the method binds by under 3kT. They haven't been checked against measurements, and aren't rates of growth or etching.", "tables": [{"of": "From the gas over the saddle. It's for a free site and an ideal gas at 1 Torr, and holds while adsorbed molecules mostly desorb again. None is given where they would mostly fill the site.", "rates": [{"celsius": 300, "log10_per_second": {"r²SCAN+rVV10": -1.8, "HSE06-D3(BJ)": -2.1, "rev-vdW-DF2": -3.2, "RPBE": -7.1, "ωB97M-V on a cluster": -1.7}, "spread_in_decades": 1.5}, {"celsius": 400, "log10_per_second": {"r²SCAN+rVV10": -1.2, "HSE06-D3(BJ)": -1.5, "rev-vdW-DF2": -2.4, "RPBE": -5.8, "ωB97M-V on a cluster": -1.2}, "spread_in_decades": 1.2}, {"celsius": 500, "log10_per_second": {"r²SCAN+rVV10": -0.8, "HSE06-D3(BJ)": -1.0, "rev-vdW-DF2": -1.9, "RPBE": -4.7, "ωB97M-V on a cluster": -0.7}, "spread_in_decades": 1.2}]}, {"of": "From the adsorbed complex over the saddle. The molecule can desorb instead, so this doesn't rank gases by how readily they react.", "rates": [{"celsius": 300, "log10_per_second": {"r²SCAN+rVV10": 5.9, "HSE06-D3(BJ)": 5.5, "rev-vdW-DF2": 5.2, "RPBE": null, "ωB97M-V on a cluster": 5.9}, "spread_in_decades": 0.7}, {"celsius": 400, "log10_per_second": {"r²SCAN+rVV10": 6.7, "HSE06-D3(BJ)": 6.4, "rev-vdW-DF2": 6.1, "RPBE": null, "ωB97M-V on a cluster": 6.7}, "spread_in_decades": 0.6}, {"celsius": 500, "log10_per_second": {"r²SCAN+rVV10": 7.3, "HSE06-D3(BJ)": 7.0, "rev-vdW-DF2": 6.8, "RPBE": null, "ωB97M-V on a cluster": 7.3}, "spread_in_decades": 0.5}]}, {"of": "Backwards from the path's end over the saddle.", "rates": [{"celsius": 300, "log10_per_second": {"r²SCAN+rVV10": 3.5, "HSE06-D3(BJ)": 2.6, "rev-vdW-DF2": 4.3, "RPBE": 3.0, "ωB97M-V on a cluster": 3.0}, "spread_in_decades": 1.7}, {"celsius": 400, "log10_per_second": {"r²SCAN+rVV10": 4.8, "HSE06-D3(BJ)": 4.0, "rev-vdW-DF2": 5.5, "RPBE": 4.3, "ωB97M-V on a cluster": 4.3}, "spread_in_decades": 1.5}, {"celsius": 500, "log10_per_second": {"r²SCAN+rVV10": 5.7, "HSE06-D3(BJ)": 5.0, "rev-vdW-DF2": 6.4, "RPBE": 5.4, "ωB97M-V on a cluster": 5.3}, "spread_in_decades": 1.4}]}]}, "states": {"about": "All of these are r²SCAN+rVV10's, unless a key names another method. An atom's number is its place in the cell, and a bonded neighbour is any atom within about 1.3 times the sum of the covalent radii, which at a saddle can be a mere contact. Energies count from the surface before the step, with any arriving gas far away. An imaginary wavenumber is from DFT's curvature along a direction that the optimiser's model gave, so its size is a lower limit. Bader's charges are left out where their basins were doubtful, and on a slab with covalent bonds between like atoms, where their signs can mislead. Löwdin's are on another scale, and are too positive by the electrons that their orbitals miss, as their mean shows. A slab's gap and edges are those of the whole thin slab at its k-points, surface states and underside included, so they aren't the material's own. Those points omit Γ, so they can overstate even the slab's gap, and serve only to compare states. Where a molecule has no bound empty level, its LUMO is a state of its box. The dipole is the whole cell's, and is positive where its positive end is on top.", "in_order": [{"state": "the surface before the step", "is": "a minimum", "bonded_neighbours_Å": {"Ge11": "Ge23 2.44, Ge27 2.44, Ge12 2.50", "Ge12": "Ge11 2.50, Ge28 2.52, Ge24 2.52"}, "loewdin_charges_e": {"Ge11": 0.21, "Ge12": -0.1, "mean of all atoms": 0.03}, "gap_eV": {"r²SCAN+rVV10": 1.12, "HSE06-D3(BJ)": 1.5}, "band_edges_from_the_vacuum_eV": {"r²SCAN+rVV10": {"highest_filled": -5.08, "lowest_empty": -3.97}, "HSE06-D3(BJ)": {"highest_filled": -5.24, "lowest_empty": -3.74}}, "dipole_e_Å": 0.15}, {"state": "the arriving gas", "is": "a molecule of SiF₄", "lengths_Å": {"Si159–F160": 1.56}, "bonded_neighbours_Å": {"Si159": "F163 1.56, F162 1.56, F161 1.56, F160 1.56", "F160": "Si159 1.56"}, "loewdin_charges_e": {"Si159": 2.19, "F160": -0.47, "mean of all atoms": 0.06}, "homo_lumo_gap_eV": {"r²SCAN+rVV10": 10.54, "HSE06-D3(BJ)": 11.55}}, {"state": "the adsorbed complex", "is": "a minimum off the path, the lowest that was found with the gas whole, which may lie at another site", "energy_eV": -0.3, "lengths_Å": {"Si159–F160": 1.56, "Si159–Ge11": 3.85, "Si159–H154": 2.99}, "bonded_neighbours_Å": {"Ge11": "Ge27 2.43, Ge23 2.44, Ge12 2.49", "H154": "Ge10 1.54", "Si159": "F163 1.56, F162 1.56, F160 1.56, F161 1.56", "F160": "Si159 1.56"}, "loewdin_charges_e": {"Ge11": 0.2, "H154": -0.04, "Si159": 2.15, "F160": -0.46, "mean of all atoms": 0.03}, "gap_eV": {"r²SCAN+rVV10": 1.13, "HSE06-D3(BJ)": 1.51}, "dipole_e_Å": 0.16}, {"state": "the path's start", "is": "a minimum", "energy_eV": -0.24, "lengths_Å": {"Si159–Ge12": 3.98, "F160–Ge11": 2.93, "Si159–F160": 1.57}}, {"state": "the saddle", "is": "a saddle", "energy_eV": 0.34, "lengths_Å": {"Si159–Ge12": 2.58, "F160–Ge11": 2.12, "Si159–F160": 1.76}, "angles_deg": {"F160–Si159–Ge12": 81, "Si159–F160–Ge11": 117}, "imaginary_wavenumber_per_cm": 98, "bonded_neighbours_Å": {"Ge11": "F160 2.12, Ge27 2.43, Ge23 2.43, Ge12 2.45", "Ge12": "Ge11 2.45, Ge28 2.46, Ge24 2.46, Si159 2.58", "Si159": "F162 1.59, F161 1.60, F163 1.61, F160 1.76, Ge12 2.58", "F160": "Si159 1.76, Ge11 2.12"}, "loewdin_charges_e": {"Ge11": 0.36, "Ge12": -0.11, "Si159": 1.86, "F160": -0.44, "mean of all atoms": 0.03}, "gap_eV": {"r²SCAN+rVV10": 1.78, "HSE06-D3(BJ)": 2.18}, "dipole_e_Å": -0.47}, {"state": "the path's end", "is": "a minimum", "energy_eV": -0.64, "lengths_Å": {"Si159–Ge12": 2.35, "F160–Ge11": 1.76, "Si159–F160": 3.71}, "bonded_neighbours_Å": {"Ge11": "F160 1.76, Ge23 2.45, Ge27 2.45, Ge12 2.50", "Ge12": "Si159 2.35, Ge28 2.45, Ge24 2.45, Ge11 2.50", "Si159": "F161 1.58, F162 1.58, F163 1.58, Ge12 2.35", "F160": "Ge11 1.76"}, "loewdin_charges_e": {"Ge11": 0.59, "Ge12": -0.16, "Si159": 1.74, "F160": -0.48, "mean of all atoms": 0.03}, "gap_eV": {"r²SCAN+rVV10": 1.78, "HSE06-D3(BJ)": 2.17}, "dipole_e_Å": -0.28}]}, "structures": {"about": "Positions in Å of the reacting groups and the atoms that hold them, with the vacuum along +z. The slab is periodic in its plane, so two bonded atoms may be printed a cell apart. The minima and saddles are r²SCAN+rVV10's.", "the path's start": "Ge11 9.09 8.01 14.95; Ge12 11.47 8.01 15.72; Ge23 8.10 5.96 14.07; Ge24 11.89 6.09 14.13; Ge27 8.09 10.05 14.07; Ge28 11.89 9.91 14.13; Si159 9.14 7.06 18.80; F160 8.17 7.65 17.71; F161 8.27 6.50 19.97; F162 9.98 5.90 18.19; F163 10.07 8.19 19.34", "the saddle": "Ge11 8.95 8.00 14.96; Ge12 11.36 8.01 15.44; Ge23 8.08 5.91 14.07; Ge24 11.91 6.01 14.10; Ge27 8.08 10.08 14.06; Ge28 11.91 9.99 14.10; Si159 10.52 7.83 17.87; F160 8.97 8.10 17.07; F161 9.76 8.14 19.24; F162 10.66 6.25 17.89; F163 11.87 8.58 18.30", "the path's end": "Ge11 8.79 8.00 15.25; Ge12 11.29 8.00 15.29; Ge23 8.10 5.96 14.07; Ge24 11.90 5.98 14.06; Ge27 8.10 10.04 14.07; Ge28 11.89 10.02 14.06; Si159 11.93 8.03 17.54; F160 8.27 7.99 16.93; F161 11.31 9.26 18.32; F162 11.49 6.71 18.30; F163 13.50 8.14 17.71"}, "run_times": ["relaxations with the learned potential PET-MAD and D3(BJ) (158 atoms): 27 s on 8 vCPUs (Intel Xeon).", "search for the step's paths with the learned potential PET-MAD and D3(BJ) (163 atoms): 1,742 s on 16 vCPUs (AMD EPYC).", "r²SCAN+rVV10 relaxation in our DFT code, with the learned potential PET-MAD choosing the steps, 4 runs (158 to 163 atoms): 262 to 686 s each on 16 vCPUs (AMD EPYC, Intel Xeon).", "r²SCAN+rVV10 single point in our DFT code, with a search for lower electronic states, 7 runs (158 to 163 atoms): 294 to 1,146 s each on 16 vCPUs (AMD EPYC, AMD EPYC 9755, Intel Xeon).", "r²SCAN+rVV10 relaxation of a molecule in our DFT code, with the learned potential PET-MAD choosing the steps (5 atoms): 40 s on 8 vCPUs (Intel Xeon).", "r²SCAN+rVV10 single point of a molecule in our DFT code, with a search for lower electronic states (5 atoms): 40 s on 8 vCPUs (Intel Xeon).", "r²SCAN+rVV10 search for saddles and their ends in our DFT code, with the learned potential PET-MAD choosing the steps (163 atoms): 1,606 s on 16 vCPUs (AMD EPYC).", "rev-vdW-DF2 single point of a molecule in our DFT code, with a search for lower electronic states (5 atoms): 17 s on 8 vCPUs (Intel Xeon).", "RPBE single point of a molecule in our DFT code, with a search for lower electronic states (5 atoms): 15 s on 8 vCPUs (AMD EPYC 9755).", "HSE06-D3(BJ) single point of a molecule in our DFT code, with a search for lower electronic states (5 atoms): 32 s on 8 vCPUs (AMD EPYC 9755).", "rev-vdW-DF2 single point in our DFT code, with a search for lower electronic states (158 atoms): 219 s on 16 vCPUs (AMD EPYC).", "RPBE single point in our DFT code, with a search for lower electronic states (158 atoms): 440 s on 16 vCPUs (Intel Xeon).", "HSE06-D3(BJ) single point in our DFT code, with a search for lower electronic states (158 atoms): 44 s on one H100.", "rev-vdW-DF2 single points on 3 structures in our DFT code, with a search for lower electronic states (163 atoms): 731 s on 16 vCPUs (AMD EPYC).", "RPBE single points on 3 structures in our DFT code, with a search for lower electronic states (163 atoms): 724 s on 16 vCPUs (AMD EPYC).", "HSE06-D3(BJ) single points on 3 structures in our DFT code, with a search for lower electronic states (163 atoms): 152 s on one H100.", "r²SCAN+rVV10 force constants by finite differences in our DFT code, 4 runs (158 to 163 atoms): 1,798 to 8,777 s each on 16 vCPUs (AMD EPYC, Intel Xeon, Intel Xeon 6975P-C).", "r²SCAN+rVV10 force constants by finite differences in our DFT code (5 atoms): 202 s on 8 vCPUs (AMD EPYC 9755).", "single points of a molecule or a capped cluster in HSE06-D3(BJ), ωB97M-V, r²SCAN+rVV10, in a triple-zeta basis, in our DFT code, 2 runs (5 to 21 atoms): 5 to 112 s each on 8 vCPUs (AMD EPYC, AMD EPYC 9755).", "single points of a molecule or a capped cluster in HSE06-D3(BJ), ωB97M-V, r²SCAN+rVV10, in a triple-zeta basis, in our DFT code, 3 runs (26 atoms): 41 to 74 s each on 16 vCPUs (AMD EPYC, Intel Xeon, Intel Xeon Platinum 8259CL)."]}